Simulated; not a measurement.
{"formula": "Ba2PrPaO6", "space_group": "P2_1/c", "property": "Bader charges", "method": {"name": "r²SCAN, with Bader's analysis of the density", "program": "our DFT code", "known_error": "In our tests on ten compounds of lanthanides with 4f in the core, our DFT code's charge on the lanthanide was 0.03 to 0.08 e higher than VASP's, and no other element's differed by more."}, "notes": ["A Bader charge is not an oxidation state: in a salt it's usually smaller, and in an alloy it also counts how the atoms share the space.", "Our own script averages the atoms' charges, and gives any maximum of the density on a bond between two like atoms of a non-metal or metalloid to those atoms.", "The values leave out spin–orbit coupling.", "The remaining notes are on the crystal's structure and ground state.", "Few compounds of Pa have been made, so a missing competing phase is likelier than usual.", "Pr is calculated as trivalent, with its 4f electrons held in the core, so their moment and levels are left out. Its PAW file is pslibrary's, regenerated with an added f projector that was set by agreement with VASP.", "Pr's filled 4f level can really lie above the anions' bands, and narrow the gap greatly.", "Where empty 5f levels set the gap, that in r²SCAN can be far narrower than a hybrid functional's, and we haven't tested it against measurement.", "With spin–orbit coupling a gap in r²SCAN is usually too narrow, so it needn't be nearer the real one than the gap without.", "The ground state's values with spin–orbit coupling are our DFT code's without it, plus the changes that VASP finds in r²SCAN, since our DFT code can't add it with our PAW files that hold 4f electrons in the core."], "caution": "The crystal's structure or ground state is in some doubt; see the notes after the results.", "structure": {"cell": {"a": 6.292, "b": 6.326, "c": 10.884, "beta": 125.16}, "sites": [["Ba", "4e", 0.2586, 0.0297, 0.7499], ["Pr", "2a", 0, 0, 0], ["Pa", "2d", 0.5, 0, 0.5], ["O", "4e", 0.1745, 0.0257, 0.2625], ["O", "4e", 0.272, 0.7023, 0.0456], ["O", "4e", 0.348, 0.2251, 0.0494]], "relaxed_in": "r²SCAN", "starting_structure": "a calculated one from the Alexandria database"}, "values": {"mean_charges_e": {"Ba": 1.57, "Pr": 2.19, "Pa": 2.89, "O": -1.37}, "mean_basin_volumes_Å3": {"Ba": 24.5, "Pr": 17.3, "Pa": 15.6, "O": 15.9}}, "ground_state": {"method": "r²SCAN", "program": "our DFT code", "energy_above_hull_meV_per_atom": 0, "magnetic_order_without_4f_moments": "none"}, "notes_on_the_results": {"notes": ["The remaining notes are on the crystal's structure and ground state.", "The ground state's band edges weren't searched for again with spin–orbit coupling, so its gap with that may be too wide."]}, "run_times": {"this_property": ["Our DFT code, r²SCAN single point with Bader charges (20 atoms, 120 k-points): 13 s on 16 vCPUs (Intel Xeon)."]}}